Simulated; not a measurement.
{"formula": "Fe2As", "space_group": "P4/nmm", "property": "sound speeds, the Debye temperature, and rough estimates of the thermal conductivity", "method": {"name": "Christoffel's equation for sound, starting from the crystal as relaxed in PBE+D3", "program": "dft", "run_in": "PBE+D3", "by_quantity": ["Debye temperature, longitudinal speed of sound, transverse speed of sound: PBE+D3, from the elastic constants"], "in_general": "The elastic constants, from strained cells in the ground state's own method, give the speeds and the Debye temperature. Cahill's model gives the conductivity of a glass, and Slack's formula a rough one for the crystal, with no scattering calculated and the anharmonicity guessed from Poisson's ratio. In our test on 51 measured crystals, with r²SCAN's elastic constants, Slack's was typically off by a factor of 2.6, either way. The ground state's own program gives the stresses. Our own scripts fit the elastic constants to them, and apply the published formulas."}, "values": {"longitudinal_sound_speed_of_a_polycrystal_in_km/s": 5.06, "shear_sound_speed_of_a_polycrystal_in_km/s": 2.13, "Debye_mean_of_the_sound_speeds_in_km/s": 2.38, "highest_sound_speed_in_any_direction_in_km/s": 6.03, "lowest_sound_speed_in_any_direction_in_km/s": 1.58, "acoustic_impedance_of_a_polycrystal_in_MRayl": 42.4, "Debye_temperature_from_the_elastic_constants_in_K": 307, "least_lattice_thermal_conductivity_at_300_K_by_Cahill's_model_in_W/(m_K)": 0.87, "lattice_thermal_conductivity_at_300_K_by_Slack's_formula_in_W/(m_K)": null}, "structure": {"origin_choice": 2, "cell": {"a": 3.561, "c": 5.829}, "sites": [["Fe", "2a", 0.75, 0.25, 0], ["Fe", "2c", 0.25, 0.25, 0.3304], ["As", "2c", 0.25, 0.25, 0.7312]], "relaxed_in": "PBE+D3", "starting_structure": "a measured one from the Crystallography Open Database"}, "notes_on_the_results": {"notes": ["Sound, from the elastic constants by the DFT code's PBE+D3: in a polycrystal 5.06 km/s lengthwise and 2.13 in shear, from a bulk modulus of 164 GPa, a shear modulus of 38.2 GPa and a density of 8.39 g/cm³. Its acoustic impedance is 42.4 MRayl.", "The three waves' speeds in km/s are 5.00, 2.76 and 1.58 along a; 6.03, 1.58 and 1.58 along c. Over all directions they range from 1.58 to 6.03.", "Debye temperature: 307 K, from a mean speed of 2.38 km/s, which is over the single crystal's directions and weights the slowest waves most.", "Cahill's model gives 0.87 W/(m K) at 300 K for the conductivity that its lattice would have as a glass, which is roughly the least that it could have.", "In PBE+D3 it is a metal, whose electrons carry and scatter heat, so Slack's estimate is left out."]}, "run_times": {"this_calculation": ["PBE+D3 relaxation in a fixed cell for the elastic constants, 5 runs (12 atoms, 2,166 k-points, spin-polarised): from 45 s (3 steps) to 8.5 min (6 steps) on 16 vCPUs, summing to 18 min."]}}